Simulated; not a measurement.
{"material": "amorphous SiO₂/largely crystalline HfO₂ with an oxide layer of 75% Ta and 25% Nb", "family": "dipole layers between amorphous silica and largely crystalline hafnia", "design": {"dopant": "Ta", "codopant": "Nb", "share": 25}, "added_cations_1e14_per_cm2": {"Nb": 1.81, "Ta": 5.44}, "method": "Learned potentials made this structure. NEP89 quenched the two films, and PET-MAD relaxed them, and then, with every mass set to 25 u, melted the middle of the stack at 5000 K, held it at 3200 K for 4.5 ps, cooled it to 1400 K in 9 ps and then to 100 K, and relaxed it. r²SCAN at 500 eV (PAW, Γ point, dipole correction) then relaxed it for up to 12 steps, towards 0.12 eV/Å. Atoms tagged 0 stayed where the potentials put them, and those tagged 2 moved as one body. The undoped stacks' and crystalline oxides' values were calculated beforehand in the DFT code, with the same PAW files. A threshold shift is the vacuum step of a blank, which is the same stack with a layer of HfO₂, less this stack's.", "check_against_measurements": "This method missed its check: for six elements, differences between mean shifts were 0.32 V off, where 0.25 was allowed and predicting no change gives 0.44. That supports a large change's direction, and not its size. The other quantities are unchecked. No measured shift was compared for Nb.", "limits": "There is no silicon channel, gate metal or fixed charge, and the layer was put at the interface by hand. The potentials have no explicit long-range electrostatics. PET-MAD's energies favour large dipoles more than r²SCAN's do, so it probably exaggerates differences between layers. The slab's free faces can set its gap. The melt's height is fixed by an assumed volume for each oxide, which the added thickness mostly repeats.", "note": "This is one small glass. Its step scatters from glass to glass by 0.6 to 1.2 V, depending on the layer, so only the mean of many is a prediction. A state's shares are as the DFT code divides it among the atoms, and another division would give other shares.", "zero_of_the_shifts": "The blank only adds HfO₂ to HfO₂, which should shift nothing, yet its vacuum step lies 0.26 ± 0.05 V from that of the stack with no layer, for an unknown cause. So the zero of these shifts is unsure by about that much, and those from the blank were mostly more negative than the measured ones. This layer's mean shift is negative from the blank and positive from the stack with no layer, so the calculation doesn't show which way it moves a threshold.", "threshold_shift_of_all_cells_V": {"mean": -0.196, "standard_error": 0.076, "cells": 127, "mean_from_the_stack_with_no_layer": 0.067}, "r2SCAN": {"vacuum_step_hafnia_less_silica_eV": -2.204, "slab_gap_eV": 3.773, "highest_filled_state_shares": {"Si": 0.01, "O": 0.95, "Hf": 0.0, "Ta": 0.03, "Nb": 0.01}, "lowest_empty_state_shares": {"Si": 0.01, "O": 0.33, "Hf": 0.01, "Ta": 0.07, "Nb": 0.58}, "threshold_shift_V": 0.724, "largest_force_left_eV_per_angstrom": 0.114, "dopants": {"Nb": {"effective_coordination_number": 4.31, "oxygen_bond_angstrom": 1.891, "share_of_its_oxygens_on_Si": 0.5, "share_of_its_oxygens_on_Hf": 0.12}, "Ta": {"effective_coordination_number": 4.86, "oxygen_bond_angstrom": 1.925, "share_of_its_oxygens_on_Si": 0.26, "share_of_its_oxygens_on_Hf": 0.35}}, "Si_O_Si_bridges": 43, "oxygens_on_one_Si": 10, "O_O_bonds": 0}, "structure_from_the_learned_potentials": {"cell_angstrom": [10.5, 10.5, 30.0], "elements": "Si O Si O O O O O O Si O O Si O O O Si O O O Si O O O Si O O O O O Si O Si Si Si Si Si Si O O O O O Si Si O O O Si O O Si O Si Si O O Si O Si O O O O Si O O O O O Si O O Hf O O O O O O O O Hf Hf O Hf O O Hf O O O O O O O O O Hf Hf Hf Hf Hf Hf Hf O Hf O O O O O Hf Hf Hf Hf O O O Hf O O O Hf O O O Hf O O O O O Hf Hf O O O O Hf O Hf O O Ta Nb O Ta O O Ta Ta O O Nb O O O O O O O O O O O O O Ta O Ta O", "tags": "0010100110000100011111110000010100001110001101101101011001100100011011102112212211121121212121122212121112211112112122112222112222121221121212211111111111111111111111111111", "positions_angstrom": [[4.132, 8.754, 6.023], [2.688, 8.373, 5.321], [10.266, 1.245, 14.728], [7.721, 10.191, 6.384], [1.201, 6.6, 12.422], [3.812, 10.216, 6.631], [1.936, 1.716, 6.141], [3.949, 2.891, 10.231], [5.356, 9.225, 11.225], [5.612, 3.394, 6.735], [0.353, 2.418, 8.231], [10.269, 0.332, 6.737], [8.254, 7.881, 8.558], [9.32, 2.929, 10.386], [8.756, 3.938, 7.993], [3.432, 5.638, 8.441], [9.342, 2.672, 8.824], [1.51, 1.954, 10.776], [3.486, 8.054, 12.663], [5.79, 1.108, 10.018], [4.358, 7.934, 11.31], [6.525, 3.382, 10.901], [7.966, 9.52, 12.122], [1.242, 6.441, 9.889], [0.407, 1.832, 6.693], [3.043, 1.366, 8.41], [9.001, 9.326, 8.541], [4.945, 4.82, 6.311], [0.233, 7.231, 5.642], [0.541, 1.67, 13.364], [9.237, 6.753, 6.081], [3.475, 7.823, 9.966], [8.638, 3.799, 6.366], [2.546, 6.866, 9.066], [3.883, 5.871, 6.886], [1.753, 7.31, 6.168], [0.262, 6.679, 11.142], [7.101, 3.093, 12.408], [3.393, 0.29, 10.696], [9.83, 2.774, 5.865], [2.514, 5.866, 5.991], [5.71, 3.415, 8.339], [9.65, 2.509, 15.594], [1.38, 2.56, 12.299], [7.04, 8.724, 6.165], [7.404, 1.549, 12.775], [1.236, 4.87, 17.336], [8.46, 1.379, 8.346], [5.517, 2.729, 9.811], [9.084, 0.247, 14.264], [4.424, 7.41, 6.911], [9.617, 4.088, 11.481], [5.634, 8.903, 5.361], [8.252, 7.994, 11.581], [7.779, 0.064, 13.342], [9.16, 6.843, 7.704], [8.917, 5.226, 5.653], [2.892, 1.659, 9.987], [7.761, 7.611, 10.064], [3.354, 1.25, 6.842], [6.888, 8.104, 7.686], [9.6, 5.564, 10.886], [7.098, 3.296, 6.069], [4.581, 2.198, 6.33], [8.854, 0.055, 7.496], [1.605, 5.132, 14.383], [4.95, 1.068, 12.598], [1.863, 7.658, 7.788], [7.582, 6.911, 12.6], [5.285, 6.598, 11.459], [4.941, 0.278, 11.154], [8.114, 7.74, 5.418], [9.163, 1.515, 24.625], [6.817, 1.324, 19.332], [8.053, 5.111, 20.949], [6.354, 1.513, 24.675], [9.164, 5.018, 24.622], [8.05, 8.469, 21.015], [1.424, 3.264, 22.863], [3.919, 8.514, 24.626], [5.366, 8.429, 20.799], [0.079, 4.837, 20.572], [1.497, 8.409, 19.337], [10.458, 10.262, 24.252], [7.805, 3.228, 19.268], [4.158, 3.158, 20.509], [3.914, 1.52, 24.621], [5.387, 4.769, 20.357], [7.791, 1.515, 23.152], [0.346, 6.809, 19.059], [3.955, 6.763, 22.666], [4.118, 4.368, 17.074], [9.17, 8.516, 24.625], [5.185, 2.548, 18.663], [5.676, 6.768, 18.915], [3.911, 5.018, 24.626], [6.353, 5.013, 24.676], [3.949, 3.271, 22.666], [7.017, 5.216, 19.049], [5.208, 6.764, 24.252], [6.811, 8.518, 19.254], [2.543, 5.015, 23.15], [9.344, 3.212, 20.596], [9.44, 6.788, 20.566], [4.364, 6.612, 20.502], [6.674, 3.265, 22.862], [10.461, 6.764, 24.247], [10.24, 2.755, 18.536], [8.129, 10.2, 19.15], [8.078, 1.448, 21.033], [7.553, 1.628, 17.335], [9.2, 3.263, 22.668], [1.62, 5.179, 19.298], [1.42, 1.589, 19.182], [7.791, 5.015, 23.151], [4.333, 10.229, 20.653], [9.203, 10.263, 22.668], [1.104, 5.015, 24.673], [8.171, 6.866, 19.007], [9.529, 10.26, 20.592], [1.104, 1.513, 24.679], [6.36, 8.516, 24.677], [6.677, 10.263, 22.86], [5.203, 3.265, 24.25], [1.584, 8.403, 14.62], [5.392, 1.511, 20.922], [6.679, 6.766, 22.865], [5.211, 10.263, 24.25], [1.427, 10.265, 22.863], [3.954, 10.261, 22.669], [0.583, 10.27, 19.137], [9.204, 6.766, 22.665], [4.085, 5.697, 13.54], [2.546, 8.516, 23.152], [2.54, 1.515, 23.152], [2.823, 1.307, 20.755], [2.908, 4.995, 21.037], [1.43, 6.766, 22.858], [0.066, 8.508, 20.875], [10.454, 3.263, 24.252], [2.955, 0.406, 14.368], [7.796, 8.515, 23.153], [1.111, 8.513, 24.675], [2.808, 8.787, 20.867], [2.176, 9.664, 15.813], [5.868, 8.725, 15.567], [2.866, 2.85, 12.845], [4.085, 2.47, 17.082], [4.158, 9.291, 15.914], [5.521, 10.219, 19.008], [2.509, 4.894, 16.006], [8.767, 2.966, 17.237], [7.858, 4.593, 17.208], [5.119, 1.822, 15.649], [5.887, 5.93, 13.142], [8.492, 3.886, 12.601], [3.107, 6.64, 15.725], [0.107, 1.621, 20.814], [2.891, 6.77, 19.175], [5.981, 7.041, 14.728], [1.942, 8.859, 17.441], [2.601, 3.324, 19.134], [0.704, 0.399, 15.747], [0.577, 3.923, 12.097], [2.865, 2.948, 15.478], [2.791, 1.145, 17.627], [9.883, 8.013, 11.384], [6.772, 8.628, 17.117], [3.94, 1.844, 14.045], [6.636, 9.948, 14.343], [2.45, 6.821, 13.812], [6.101, 3.979, 13.362]]}, "structure_after_r2SCAN": {"cell_angstrom": [10.5, 10.5, 30.0], "elements": "Si O Si O O O O O O Si O O Si O O O Si O O O Si O O O Si O O O O O Si O Si Si Si Si Si Si O O O O O Si Si O O O Si O O Si O Si Si O O Si O Si O O O O Si O O O O O Si O O Hf O O O O O O O O Hf Hf O Hf O O Hf O O O O O O O O O Hf Hf Hf Hf Hf Hf Hf O Hf O O O O O Hf Hf Hf Hf O O O Hf O O O Hf O O O Hf O O O O O Hf Hf O O O O Hf O Hf O O Ta Nb O Ta O O Ta Ta O O Nb O O O O O O O O O O O O O Ta O Ta O", "tags": "0010100110000100011111110000010100001110001101101101011001100100011011102112212211121121212121122212121112211112112122112222112222121221121212211111111111111111111111111111", "positions_angstrom": [[4.132, 8.754, 6.023], [2.688, 8.373, 5.321], [10.572, 0.854, 14.688], [7.721, 10.191, 6.384], [1.377, 6.552, 12.507], [3.812, 10.216, 6.631], [1.936, 1.716, 6.141], [4.058, 2.795, 10.262], [5.482, 9.086, 11.092], [5.612, 3.394, 6.735], [0.353, 2.418, 8.231], [10.269, 0.332, 6.737], [8.254, 7.881, 8.558], [9.389, 2.891, 10.401], [8.756, 3.938, 7.993], [3.432, 5.638, 8.441], [9.342, 2.672, 8.824], [1.6, 1.902, 10.773], [3.731, 7.902, 12.657], [5.835, 0.972, 9.817], [4.518, 7.78, 11.248], [6.654, 3.14, 10.864], [8.05, 9.409, 12.049], [1.291, 6.418, 9.934], [0.407, 1.832, 6.693], [3.043, 1.366, 8.41], [9.001, 9.326, 8.541], [4.945, 4.82, 6.311], [0.233, 7.231, 5.642], [0.874, 1.256, 13.35], [9.237, 6.753, 6.081], [3.538, 7.756, 9.97], [8.638, 3.799, 6.366], [2.546, 6.866, 9.066], [3.883, 5.871, 6.886], [1.753, 7.31, 6.168], [0.398, 6.6, 11.254], [7.17, 2.855, 12.393], [3.487, 0.205, 10.668], [9.83, 2.774, 5.865], [2.514, 5.866, 5.991], [5.71, 3.415, 8.339], [9.946, 2.155, 15.489], [1.526, 2.341, 12.347], [7.04, 8.724, 6.165], [7.692, 1.396, 12.858], [1.609, 4.48, 17.278], [8.46, 1.379, 8.346], [5.594, 2.611, 9.754], [9.377, -0.111, 14.195], [4.424, 7.41, 6.911], [9.691, 3.947, 11.595], [5.634, 8.903, 5.361], [8.351, 7.876, 11.566], [8.01, -0.132, 13.338], [9.16, 6.843, 7.704], [8.917, 5.226, 5.653], [2.976, 1.594, 9.993], [7.853, 7.517, 10.058], [3.354, 1.25, 6.842], [6.888, 8.104, 7.686], [9.795, 5.433, 11.06], [7.098, 3.296, 6.069], [4.581, 2.198, 6.33], [8.854, 0.055, 7.496], [1.854, 5.021, 14.423], [5.229, 0.936, 12.435], [1.863, 7.658, 7.788], [7.69, 6.768, 12.553], [5.426, 6.422, 11.378], [5.065, 0.136, 11.006], [8.114, 7.74, 5.418], [9.604, 1.0, 24.544], [7.237, 0.826, 19.226], [8.482, 4.605, 20.876], [6.795, 0.997, 24.595], [9.605, 4.502, 24.542], [8.489, 7.968, 20.935], [1.865, 2.748, 22.783], [4.36, 7.998, 24.546], [5.806, 7.937, 20.728], [0.5, 4.344, 20.488], [1.933, 7.936, 19.277], [10.899, 9.746, 24.171], [8.205, 2.742, 19.193], [4.577, 2.655, 20.418], [4.355, 1.004, 24.54], [5.796, 4.271, 20.292], [8.232, 0.999, 23.072], [0.778, 6.346, 18.993], [4.396, 6.247, 22.586], [4.462, 4.111, 17.122], [9.611, 8.0, 24.545], [5.574, 2.076, 18.567], [6.086, 6.28, 18.852], [4.352, 4.502, 24.546], [6.794, 4.498, 24.596], [4.39, 2.755, 22.586], [7.412, 4.73, 18.983], [5.649, 6.248, 24.171], [7.238, 8.019, 19.165], [2.984, 4.5, 23.07], [9.757, 2.726, 20.51], [9.868, 6.301, 20.484], [4.778, 6.132, 20.422], [7.115, 2.749, 22.782], [10.902, 6.249, 24.167], [10.628, 2.286, 18.44], [8.548, 9.705, 19.073], [8.51, 0.95, 20.944], [7.955, 1.138, 17.255], [9.641, 2.747, 22.588], [2.039, 4.701, 19.227], [1.801, 1.111, 19.064], [8.232, 4.499, 23.071], [4.771, 9.732, 20.578], [9.644, 9.747, 22.587], [1.545, 4.499, 24.593], [8.592, 6.36, 18.931], [9.951, 9.771, 20.51], [1.545, 0.998, 24.599], [6.801, 8.0, 24.597], [7.118, 9.748, 22.779], [5.644, 2.749, 24.169], [2.024, 8.303, 14.729], [5.822, 1.021, 20.838], [7.12, 6.25, 22.785], [5.652, 9.747, 24.17], [1.868, 9.749, 22.783], [4.395, 9.745, 22.588], [0.972, 9.794, 19.072], [9.645, 6.25, 22.585], [4.274, 5.512, 13.455], [2.987, 8.0, 23.072], [2.981, 0.999, 23.072], [3.254, 0.786, 20.606], [3.33, 4.483, 20.954], [1.871, 6.25, 22.777], [0.501, 8.025, 20.815], [10.895, 2.747, 24.172], [3.416, 0.283, 14.431], [8.236, 7.999, 23.073], [1.552, 7.997, 24.594], [3.253, 8.256, 20.81], [2.654, 9.58, 15.926], [6.248, 8.394, 15.534], [3.036, 2.636, 12.831], [4.442, 2.232, 17.007], [4.611, 9.076, 15.941], [5.943, 9.73, 18.935], [2.871, 4.684, 15.95], [9.12, 2.523, 17.162], [8.166, 4.124, 17.135], [5.505, 1.725, 15.563], [6.056, 5.678, 13.031], [8.431, 3.855, 12.602], [3.494, 6.425, 15.718], [0.547, 1.16, 20.721], [3.307, 6.282, 19.1], [6.197, 6.732, 14.646], [2.526, 8.601, 17.494], [3.01, 2.829, 19.028], [1.008, 0.095, 15.769], [0.552, 3.616, 12.368], [3.244, 2.798, 15.398], [3.132, 0.782, 17.376], [9.98, 7.907, 11.454], [7.198, 8.171, 17.049], [4.312, 1.751, 13.934], [6.916, 9.721, 14.366], [2.707, 6.728, 13.846], [6.04, 3.608, 13.32]]}, "run_times": ["melt and quench of 2 cells with the learned potential PET-MAD, 64 runs (172 atoms): 3,466 to 6,627 s each on 4 vCPUs (AMD EPYC, Intel Xeon).", "r²SCAN relaxation, 128 runs (172 atoms): 137 to 808 s each on 16 vCPUs (AMD EPYC, Intel Xeon).", "HSE06 single point, 4 runs (172 atoms): 474 to 618 s each on 16 vCPUs (AMD EPYC)."]}